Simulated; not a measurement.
{"formula": "NaCaF3", "space_group": "Pnma", "property": "electric field gradients and quadrupole couplings", "method": {"name": "r²SCAN", "program": "dft", "known_error": "In our tests on 74 crystals, 83 quadrupole couplings of various elements lay typically 10% from the measured ones, and within 25% four times in five, though small ones can be far off."}, "notes": ["The gradients are for atoms at rest. Vzz is the tensor's principal value of largest size. A coupling is the size of eQVzz/h, for the isotope's tabulated quadrupole moment Q (Stone, IAEA, INDC(NDS)-0833, 2021). A site's number counts its element's sites in the structure's order.", "The remaining notes are on the crystal's structure and ground state.", "The gap of a halide in r²SCAN is typically 25 to 35% too narrow, by our tests."], "caution": "Some of these results are doubtful; see the notes after them.", "structure": {"cell": {"a": 5.959, "b": 8.319, "c": 5.751}, "sites": [["Na", "4c", 0.0515, 0.25, 0.507], ["Ca", "4a", 0, 0, 0], ["F", "4c", 0.4189, 0.25, 0.366], ["F", "8d", 0.1818, 0.5709, 0.323]], "relaxed_in": "r²SCAN", "starting_structure": "a guess, made by putting other elements into another crystal's structure, and relaxing or resizing it with learned potentials"}, "values": {"sites": {"Na": {"Vzz_1e21_V_per_m2": -1.09, "asymmetry": 0.09, "Vzz_axis": "at 41° to its shortest bond (to F)", "isotope": "23Na", "quadrupole_coupling_size_MHz": 2.73, "highest_NQR_line_MHz": 1.37}, "Ca": {"Vzz_1e21_V_per_m2": 1.71, "asymmetry": 0.2, "isotope": "43Ca", "quadrupole_coupling_size_MHz": 1.69, "highest_NQR_line_MHz": 0.36}, "F1": {"Vzz_1e21_V_per_m2": -0.76, "asymmetry": 0.52}, "F2": {"Vzz_1e21_V_per_m2": 0.62, "asymmetry": 0.9}}}, "ground_state": {"method": "r²SCAN", "program": "dft", "energy_above_hull_meV_per_atom": 70, "magnetic_order": "none"}, "notes_on_the_results": {"notes": ["Among the atoms of Na, Vzz lies along 2 different directions.", "Where the asymmetry is near 1, Vzz's sign and axis say little."]}, "run_times": {"this_property": ["r²SCAN single point with electric field gradients (20 atoms, 150 k-points): 20 s on 4 vCPUs (Intel Xeon)."]}}